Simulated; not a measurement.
{"formula": "Sc2Ru5Si3", "space_group": "Cmc2_1", "property": "orbital make-up of the electronic states", "method": {"name": "r²SCAN, with Löwdin's projections of the states", "program": "our DFT code", "known_error": "In our tests on 61 crystals, our DFT code and VASP agreed within 0.05 eV on a centre and 1 point on a share nine times in ten, but another choice of orbitals often changes a share by 10 to 60% of itself, and typically moves a centre by 0.1 eV, or by 0.3 for an early metal's d and 0.7 for a metal's p."}, "notes": ["Our DFT code projects the states on free atoms' orbitals, made orthogonal by Löwdin's method, and our own script averages over energy, so counts and shares are approximate.", "A shell's centre is the mean energy of the middle 80% of its filled states, over all its element's atoms, and its marks are the means around their 10% and 90% points. Its count includes its share of the bonds, so a formally empty shell has one too.", "Energies are from the Fermi level, and states are counted down to −12 eV, or −17 for Sc 3d and Si 3p. A shell may have gaps between its marks, so its centre is a mean and needn't be a level. Weight in a distant band can pull a mark far out, and the centre too.", "Densities of states are of both spins, and are converged to about 5%, except beside narrow peaks and in dips. Those at the Fermi level are averaged over about 0.1 eV, so beside a steep edge they take in its tail.", "The rest of the states lies in shells that aren't named, such as most elements' outer s, or in no orbital, as between the atoms. Most metals' empty p shells aren't projected on, so their neighbours' counts and shares take in part of that weight.", "The d shell of Sc is wide enough to take in part of the neighbours' states, so its weight in the filled states and at the Fermi level can be too high."], "caution": "The crystal's structure or ground state is in some doubt; see the notes after the results.", "values": {"filled_shells": {"Sc 3d": {"electrons_per_atom": 1.8, "centre_eV": -2.27, "lower_mark_eV": -6.1, "upper_mark_eV": -0.4}, "Ru 4d": {"electrons_per_atom": 7.5, "centre_eV": -2.53, "lower_mark_eV": -4.9, "upper_mark_eV": -0.7}, "Si 3p": {"electrons_per_atom": 2.7, "centre_eV": -3.93, "lower_mark_eV": -5.6, "upper_mark_eV": -1.3}}, "states_at_the_fermi_level_per_eV_per_atom": 0.63, "mean_states_per_eV_per_atom_in_ranges_from_the_fermi_level": {"−1.5 to 0 eV": 1.01, "−0.3 to 0 eV": 0.77, "0 to 0.3 eV": 0.59, "0 to 1.5 eV": 0.46}, "shares_at_the_fermi_level_percent": {"Ru 4d": 66, "Sc 3d": 15, "Si 3p": 10, "the rest": 9}, "states_at_the_fermi_level_per_eV_per_atom_of_its_element": {"Sc 3d": 0.47, "Ru 4d": 0.82, "Si 3p": 0.21}}, "structure": {"cell": {"a": 4.055, "b": 23.62, "c": 6.103}, "sites": [["Sc", "4a", 0, 0.0151, 0], ["Sc", "4a", 0, 0.3252, 0.0104], ["Ru", "4a", 0, 0.0985, 0.3485], ["Ru", "4a", 0, 0.2047, 0.2357], ["Ru", "4a", 0, 0.2076, 0.8069], ["Ru", "4a", 0, 0.3733, 0.5054], ["Ru", "4a", 0, 0.4454, 0.1642], ["Si", "4a", 0, 0.1095, 0.7498], ["Si", "4a", 0, 0.2737, 0.5191], ["Si", "4a", 0, 0.4515, 0.7749]], "relaxed_in": "r²SCAN", "starting_structure": "a calculated one from the Alexandria database"}, "ground_state": {"method": "r²SCAN", "program": "our DFT code", "energy_above_hull_meV_per_atom": 84, "magnetic_order": "none"}, "notes_on_the_results": {"notes": ["Within 1.5 eV of the Fermi level the density of states, per eV and atom and averaged over about 0.1 eV, is highest (1.49) at −1.25 eV. It stays above half of that from −1.68 to −0.48 eV, which reaches beyond those 1.5 eV. Within 1.5 eV of the Fermi level it is lowest (0.30) at +1.05 eV.", "The remaining notes are on the crystal's structure and ground state.", "The crystal lies 84 meV per atom above another structure of this formula, one built by analogy with a form of Sc₂Ru₅GeSi₂, in space group P4/mbm."]}, "run_times": {"this_property": ["Our DFT code, r²SCAN single point with density of states (20 atoms, 486 k-points, 3,179-point k-mesh for the density of states): 4.8 min on 16 vCPUs (AMD EPYC)."]}}